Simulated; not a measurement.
{"formula": "Sr2MgWO6", "space_group": "C2/m", "property": "band gap under pressure", "method": {"name": "r²SCAN, from cells of slightly less and more volume with the shape and atoms relaxed, at 0 K", "program": "dft", "known_error": "In our tests of r²SCAN on nine mostly stiff crystals without moments, the gap's dE/d ln V was on average 1.0 eV from the measured one and its dE/dP 7 meV per GPa, though a soft crystal's error per GPa can be many times that."}, "notes": ["The slopes leave out spin–orbit coupling, which can change them.", "The remaining notes are on the crystal's structure and ground state.", "In a wide-gap oxide of Ti, V, Nb, Ta, Mo or W, the gap in r²SCAN is typically 0 to 15% below the measured edge of absorption, by our tests."], "caution": "Some of these results are doubtful; see the notes after them.", "values": {"gap_slope_with_pressure_meV_per_GPa": 9.6, "gap_slope_with_log_volume_eV": -1.39, "least_direct_gap_slope_with_log_volume_eV": -1.42, "hydrostatic_bulk_modulus_GPa": 144}, "structure": {"cell": {"a": 9.676, "b": 5.587, "c": 5.618, "beta": 125.43}, "sites": [["Sr", "4i", 0.2502, 0, 0.7478], ["Mg", "2a", 0, 0, 0], ["W", "2d", 0, 0.5, 0.5], ["O", "4i", 0.2593, 0, 0.2106], ["O", "8j", 0.0253, 0.2582, 0.2852]], "relaxed_in": "r²SCAN", "starting_structure": "a calculated one from the Alexandria database"}, "ground_state": {"method": "r²SCAN", "program": "dft", "energy_above_hull_meV_per_atom": 0, "band_gap_eV": 3.45, "band_gap_with_spin_orbit_eV": 3.43, "magnetic_order": "none"}, "notes_on_the_results": {"notes": ["With 2% less and more volume (steps of 0.02 in ln V), and the shape and atoms relaxed, the pressure changes by +3.02 and −2.75 GPa, which is a bulk modulus of 144 GPa. Each 1% of volume changes a by 0.33%, b by 0.34% and c by 0.31%, and the angles too.", "The r²SCAN gap changes by +28 meV when squeezed and by −28 meV when stretched, so dE/d ln V is −1.39 eV and dE/dP is 9.6 meV per GPa.", "The least direct gap changes by +29 meV when squeezed and by −28 meV when stretched, so its dE/d ln V is −1.42 eV and its dE/dP is 9.8 meV per GPa.", "Its elastic constants didn't settle whether the structure is mechanically stable, and these results are for it with its symmetry kept."]}, "run_times": {"this_property": ["r²SCAN relaxation in a fixed cell, 7 runs (10 atoms, 300 k-points): from 7 s (2 steps) to 14 s (3 steps) on 16 vCPUs, summing to 72 s.", "r²SCAN single point with band energies, 3 runs (10 atoms, 4×4×4 k-mesh): from 5 s (bands at 68 k-points) to 8 s (bands at 75 k-points) on 4 vCPUs, summing to 19 s.", "Together these used 20 vCPU-minutes."]}}